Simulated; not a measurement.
{"material": "amorphous As₄₃Se₅₇", "nominal_atomic_percent": {"As": 43.0, "Se": 57.0}, "how_its_cells_were_made": "A learned potential (a NEP) cooled 6 melts of about 100 atoms (starting temperature 1200 K) at 0.7 K/ps, under 0.3 GPa, and another, PET-MAD, annealed them. VASP, in r²SCAN+rVV10 without spin, then relaxed each glass's atoms and volume at 0 K. The melts were cooled under a load, which was chosen to bring six trial glasses near their measured densities. So fast a quench leaves more disorder than a real glass has, and the composition may really crystallise or unmix.", "cell": "Number 1 of 6. One cell's values scatter about the glass's.", "atoms_in_the_cell": {"As": 42, "Se": 56}, "structure": {"method": "A learned potential's quench, last relaxed in r²SCAN+rVV10 by our DFT code.", "cubic_cell_side_angstrom": 14.196, "positions_angstrom": {"As": [[0.81, 13.45, 4.58], [9.84, 3.48, 13.43], [2.53, 13.38, 1.87], [7.55, 13.94, 0.88], [3.66, 9.37, 5.51], [12.77, 4.95, 6.01], [8.45, 12.79, 5.84], [12.43, 13.7, 2.48], [1.35, 1.3, 10.77], [8.09, 11.96, 9.19], [11.32, 11.17, 8.84], [1.78, 5.96, 12.25], [13.07, 9.83, 13.53], [0.62, 4.57, 8.99], [6.42, 1.85, 6.12], [12.06, 2.21, 10.73], [1.51, 6.12, 3.67], [1.7, 11.31, 13.1], [1.61, 8.41, 11.7], [6.68, 4.1, 11.9], [6.36, 9.25, 9.5], [2.61, 7.51, 8.37], [8.31, 6.57, 9.54], [10.33, 0.44, 3.55], [3.31, 0.05, 6.49], [9.94, 2.9, 6.91], [2.49, 2.61, 4.42], [6.46, 7.64, 4.07], [7.63, 5.76, 1.0], [13.13, 8.64, 10.06], [4.63, 1.53, 13.59], [10.91, 12.36, 1.01], [4.91, 3.26, 1.29], [8.74, 2.62, 9.09], [13.29, 1.76, 4.51], [2.03, 8.58, 3.78], [2.61, 6.25, 1.38], [7.01, 11.12, 2.73], [12.88, 7.64, 2.54], [9.97, 8.0, 3.49], [4.49, 14.14, 9.57], [12.45, 1.23, 13.05]], "Se": [[0.63, 1.13, 13.12], [4.29, 1.68, 3.1], [11.77, 8.45, 12.07], [6.01, 5.59, 2.86], [6.81, 0.68, 12.99], [10.2, 0.88, 9.99], [9.84, 0.22, 0.22], [3.21, 4.89, 4.83], [10.77, 5.1, 7.41], [13.62, 2.8, 6.66], [2.88, 9.25, 13.53], [14.1, 6.33, 7.46], [7.36, 0.87, 8.14], [2.67, 3.91, 0.79], [13.96, 5.2, 11.18], [12.13, 12.07, 13.15], [7.88, 10.01, 7.74], [11.29, 8.79, 8.46], [0.58, 2.9, 2.97], [3.54, 1.73, 8.24], [1.31, 9.4, 5.92], [2.28, 13.3, 10.3], [4.47, 7.5, 6.85], [4.57, 2.93, 11.64], [10.57, 13.93, 5.84], [6.24, 11.37, 10.68], [6.33, 5.17, 9.77], [4.48, 12.41, 0.94], [2.86, 12.26, 3.99], [0.53, 6.36, 0.12], [10.16, 5.51, 10.68], [9.1, 11.36, 3.93], [9.82, 11.39, 10.73], [4.68, 12.64, 7.7], [7.02, 8.8, 2.05], [9.87, 5.87, 13.01], [13.44, 11.05, 10.01], [7.65, 11.56, 0.44], [13.55, 0.7, 9.63], [6.95, 0.0, 4.6], [11.06, 6.08, 2.33], [1.12, 13.26, 6.95], [12.03, 8.35, 4.71], [2.91, 5.26, 9.26], [13.18, 11.99, 4.04], [7.97, 3.6, 5.69], [3.48, 8.79, 10.21], [11.25, 2.68, 3.69], [8.46, 3.51, 1.27], [3.6, 12.78, 12.94], [0.94, 11.68, 1.13], [5.83, 5.65, 13.55], [11.8, 9.53, 1.34], [8.56, 7.16, 5.21], [12.12, 3.37, 14.17], [7.83, 8.25, 11.15]]}}, "density": {"method": "The volume that VASP's r²SCAN+rVV10 gave after the learned potential's quench.", "known_error": "It was about 4% under the measured density in 32 chalcogenide glasses and films.", "g_per_cm3": 4.39}, "thermal_conductivity": {"method": "Calculated by the harmonic theory of Allen and Feldman, in r²SCAN+rVV10 without spin, by our plane-wave PAW DFT code. That relaxed the cell's atoms again at its volume, to 0.003 eV/Å, and found its force constants by perturbation theory, at 300 eV and Γ. They were interpolated to 4×4×4 wavevectors, with the long-ranged forces of the Born charges. A mode's diffusivity sums its couplings to the others by the heat flux, and we gave that sum's delta function a Gaussian's standard deviation of 0.39 meV, which is four spacings of the lower half of the modes. The modes have Bose–Einstein statistics, and the structure is frozen at every temperature. Anharmonicity, the long free paths of sound waves, any electrons' heat and a film's interfaces are left out.", "known_error": "It usually reads low, and it failed its check on changes. For about 35 chalcogenide glasses and films at room temperature, it gave a median of about 0.75 of the measured value, and 0.6 to 1.15 for eight in ten. Most bulk selenides read about 0.7, as did Ge₂Sb₂Te₅, the best-measured film, while one laboratory's films and two Te-rich glasses mostly read high. It followed the changes among bulk Ge–Ga–Se glasses, but among like tellurides it did worse than assuming none. Other temperatures are unchecked, and many such glasses soften or crystallise below 600 K.", "at_300_k_w_per_m_k": 0.143, "along_x_y_and_z_at_300_k_w_per_m_k": [0.145, 0.144, 0.14], "by_temperature_w_per_m_k": {"100 K": 0.126, "150 K": 0.136, "200 K": 0.14, "250 K": 0.142, "300 K": 0.143, "400 K": 0.144, "500 K": 0.145, "600 K": 0.145}}, "dielectric_response": {"method": "Perturbation theory in r²SCAN+rVV10 by our DFT code, on one shifted k-point, with the ions' part from the harmonic modes at Γ. One soft mode can dominate that part in a cell.", "known_error": "These weren't checked against measurements, and defect levels in a quenched cell's gap can inflate them. In 99 chalcogenide cells the electronic constant was a median 6% above that of a method in VASP, and the static one 9%. In this cell, the program warned that the k-points may be too few for this response.", "electronic_dielectric_constant": 8.09, "static_dielectric_constant": 10.6, "mean_born_charges_e": {"As": 1.52, "Se": -1.14}}, "run_times": ["r²SCAN+rVV10 relaxation, perturbation theory with a field and Allen–Feldman sums in our DFT code (98 atoms): 1,068 s on 16 vCPUs (AMD EPYC)."]}